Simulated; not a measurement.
{"formula": "CaCu3Fe2Sb2O12", "space_group": "Pn-3", "property": "relaxed structure and formation energy", "method": {"name": "r²SCAN+U (U = 3 eV on Cu and 2.5 eV on Fe)", "program": "dft", "known_error": "On oxides, oxysalts and halides of mono- and divalent Cu in our tests, each left out of the fit of its elements' energies, it missed measured formation enthalpies by 0.02 eV per atom on average. Its competing phases and elements may have used one too. Put on one zero, their energies agreed within 0.13 meV per atom in nine of ten, but about one magnetic run in fifty ended in another state."}, "notes": ["A learned potential took the relaxation's first steps, and DFT finished it. No distortion of lower symmetry was looked for, except any that an order of spins or orbitals brings, so the crystal may be unstable against one.", "The values with spin–orbit coupling rest on a further run, with no atom moved and the spins started along c. All the others leave it out.", "The hull is built from a list of measured and predicted phases of these elements, in the same method. Most of those were relaxed by a learned potential and then loosely by DFT, which in a few left the potential's cell as it was.", "The energies of the metals with a U, and of O₂, F₂ and Cl₂, each have a shift that is fitted to measured formation enthalpies.", "Our list of phases has no other structure of this formula, so none was compared.", "In our tests on ten oxides and oxychlorides of divalent Cu, the gap in r²SCAN with a U missed measured ones by 0.4 eV on average, and was from 1.0 too narrow to 0.4 too wide.", "r²SCAN+U can choose the wrong magnetic order, or give one to a crystal that really has none.", "Where Cu is beyond divalent, the gap and the moments can be false: r²SCAN with a U gave both to LaCuO₃, whose films are paramagnetic metals (Wang et al., arXiv:2504.07369, 2025)."], "caution": "Some of these results are doubtful; see the notes after them.", "structure": {"origin_choice": 2, "cell": {"a": 7.509}, "sites": [["Ca", "2a", 0.25, 0.25, 0.25], ["Cu", "6d", 0.25, 0.75, 0.75], ["Fe", "4b", 0, 0, 0], ["Sb", "4c", 0.5, 0.5, 0.5], ["O", "24h", 0.0551, 0.5745, 0.7524]], "relaxed_in": "r²SCAN+U (U = 3 eV on Cu and 2.5 eV on Fe)", "before_relaxation": {"source": "a calculated one from the Materials Project", "space_group": "Pn-3", "origin_choice": 2, "cell": {"a": 7.601}, "sites": [["Ca", "2a", 0.25, 0.25, 0.25], ["Cu", "6d", 0.25, 0.75, 0.75], ["Fe", "4b", 0, 0, 0], ["Sb", "4c", 0.5, 0.5, 0.5], ["O", "24h", 0.0549, 0.575, 0.7519]]}}, "values": {"formation_energy_eV_per_atom": -1.636, "energy_above_hull_meV_per_atom": 9, "band_gap_eV": 2.24, "gap_is_direct": false, "least_direct_gap_eV": 2.37, "density_g_per_cm3": 6.1, "volume_Å3_per_atom": 10.59, "magnetic_order": "ferrimagnetic", "kind_of_order_is_decided_in_this_method": true, "net_moment_μB_per_formula_unit": 7.0, "formation_energy_with_spin_orbit_eV_per_atom": -1.632, "band_gap_with_spin_orbit_eV": 2.23, "dimensions_of_bonding": 3, "is_polar": false, "nearest_neighbours_Å": {"Cu–O": 1.97, "Sb–O": 1.99, "Fe–O": 2.02, "Ca–O": 2.64}, "neighbours": {"Ca": "12 O at 2.64 Å [CaO₁₂ icosahedron]", "Cu": "8 O (4 at 1.97 and 4 at 2.84 Å) [CuO₄ square, angles 84 to 96°; 4 more O at 3.34 Å]", "Fe": "6 O at 2.02 Å [FeO₆ octahedron]", "Sb": "6 O at 1.99 Å [SbO₆ octahedron]", "O": "2 Cu at 1.97 and 2.84 Å, 1 Sb at 1.99 Å, 1 Fe at 2.02 Å and 1 Ca at 2.64 Å"}, "shortest_distances_of_other_pairs_Å": {"Ca–Fe": 3.25, "Ca–Sb": 3.25, "Cu–Fe": 3.25, "Cu–Sb": 3.25, "Ca–Cu": 3.75, "Cu–Cu": 3.75, "Fe–Sb": 3.75}, "lowest_mixture_of_other_formulas": [{"formula": "CaSb2O6", "space_group": "P-31m", "share_of_atoms": 0.45, "formation_energy_eV_per_atom": -2.169, "structure_is_from": "the Materials Project"}, {"formula": "CuO", "space_group": "C2/c", "share_of_atoms": 0.3, "formation_energy_eV_per_atom": -0.813, "structure_is_from": "the Materials Project"}, {"formula": "Fe2O3", "space_group": "R-3c", "share_of_atoms": 0.25, "formation_energy_eV_per_atom": -1.703, "structure_is_from": "the Materials Project"}], "energy_above_that_mixture_meV_per_atom": 9}, "notes_on_the_results": {"notes": ["The formation energy is relative to fcc Ca, Cu's fitted energy, Fe's fitted energy, rhombohedral Sb and O₂'s fitted energy.", "The relaxed crystal is itself among the listed phases, one from the Materials Project, and the Materials Project or the COD lists a sample in its space group.", "Occupations of the d shells' natural orbitals, out of 1 for each spin, with U = 3 eV on Cu and 2.5 eV on Fe: Cu, majority 1.00 × 3, 0.99, 0.98 and minority 1.00 × 3, 0.98, 0.35; Fe, majority 1.00 × 3, 0.99 × 2 and minority 0.24 × 2, 0.11, 0.08 × 2.", "The electrons with a U may settle in several states, and this is the lowest that a search found in this cell.", "The band gap is indirect, from R to Γ. Both edges of the gap belong to the minority spin. The least direct gap within one spin lies at Γ."]}, "run_times": {"relaxation_and_ground_state": ["The learned potential PET-OMat, first guess at the structure, which DFT may not use (40 atoms): 7 s on 4 vCPUs (AMD EPYC).", "r²SCAN+U single point, 9 runs (40 atoms): from 11 s (3×3×3 k-mesh, light settings) to 28 s (3×3×3 k-mesh, spin-polarised) on 4 vCPUs (AMD EPYC), summing to 3.1 min.", "r²SCAN+U single point, 12 runs (spin-polarised): from 11 s (40 atoms, 3×3×3 k-mesh, light settings) to 68 s (80 atoms, 16 k-points, light settings) on 16 vCPUs (AMD EPYC), summing to 7.8 min.", "r²SCAN+U search for the lowest filling of the orbitals, 2 runs (40 atoms, 2×2×2 k-mesh, spin-polarised, light settings): 30 to 64 s each on 4 vCPUs (AMD EPYC).", "r²SCAN+U relaxation, 2 runs (40 atoms, 3×3×3 k-mesh, spin-polarised): 16 s (4 steps) and 18 s (5 steps) on 16 vCPUs (AMD EPYC).", "r²SCAN+U single point with band energies, 3 runs (40 atoms, spin-polarised): from 20 s (5×5×5 k-mesh, bands at 4 k-points) to 27 s (5×5×5 k-mesh, bands at 16 k-points) on 16 vCPUs (AMD EPYC), summing to 70 s.", "r²SCAN+U+SOC single point with band energies (40 atoms, 3×3×3 k-mesh, bands at 8 k-points): 6.3 min on 16 vCPUs (AMD EPYC).", "Together these used 4.5 vCPU-hours."]}}